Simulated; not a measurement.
{"formula": "Y3AuZn3", "space_group": "Imm2", "property": "plasma frequency and Fermi velocity", "method": {"name": "r²SCAN", "program": "The DFT code and BoltzTraP2 26.3.1", "known_error": "In our tests on 28 metals, its plasma frequencies missed the measured ones by 13% in the median and were mostly too high, most of all in the magnets Fe and FeSn, at 1.7 and 2.6 times the measured."}, "notes": ["BoltzTraP2 interpolated the bands from 591 irreducible k-points. The sums over the Fermi surface are at 300 K, without spin–orbit coupling. The plasma frequency is Drude's, unscreened. All electrons are taken to have one mean free path λ, which isn't calculated. Correlations that make electrons heavier are left out.", "These are the figures of the magnetic order that is given, and can change much with that order."], "caution": "The crystal's structure or ground state is in some doubt; see the notes after the results.", "values": {"plasma_frequency_eV": 3.56, "rms_fermi_velocity_1e5_m_per_s": 3.94, "resistivity_times_mean_free_path_1e-16_ohm_m2": 16.5, "lowest_plasma_frequency_eV": 2.21, "highest_plasma_frequency_eV": 4.37, "resistivity_times_mean_free_path_along_best_axis_1e-16_ohm_m2": 11.2, "resistivity_times_mean_free_path_along_worst_axis_1e-16_ohm_m2": 46.9, "spin_polarisation_of_current_percent": 9}, "structure": {"cell": {"a": 3.702, "b": 4.389, "c": 19.272}, "sites": [["Y", "2a", 0, 0, 0], ["Y", "2a", 0, 0, 0.3807], ["Y", "2b", 0, 0.5, 0.1869], ["Au", "2b", 0, 0.5, 0.6246], ["Zn", "2a", 0, 0, 0.5455], ["Zn", "2a", 0, 0, 0.8273], ["Zn", "2b", 0, 0.5, 0.7581]], "relaxed_in": "r²SCAN", "starting_structure": "a calculated one from the Alexandria database"}, "ground_state": {"method": "r²SCAN", "program": "dft", "energy_above_hull_meV_per_atom": 63, "magnetic_order": "ferromagnetic", "kind_of_order_is_decided_in_this_method": false}, "notes_on_the_results": {"notes": ["The plasma frequency is 4.37 eV along a, 3.75 along b and 2.21 along c, with a root mean square of 3.56.", "The resistivity times λ is 11.2 × 10⁻¹⁶ Ω m² along a, 13.9 along b and 46.9 along c, with a harmonic mean of 16.5.", "The mean plasma frequency is 2.63 eV for the majority spin and 2.40 eV for the minority spin, which add in squares. In these sums the two spins have 0.41 and 0.29 states per eV and atom, with root-mean-square velocities of 3.79 and 4.14 × 10⁵ m/s. With one relaxation time, the current's spin polarisation is 9%, in favour of the majority spin.", "The remaining notes are on the crystal's structure and ground state.", "The magnetic order is undecided, since the lowest states are too close to rank with confidence. DFT often gives a metal weak moments that the real one lacks, so this one's may not be real."]}, "run_times": {"this_property": ["r²SCAN single point with band energies, 5 runs (7 atoms, 560 k-points, spin-polarised): from 40 s (bands at 93 k-points) to 94 s (bands at 320 k-points) on 16 vCPUs (Intel Xeon), summing to 5.8 min.", "BoltzTraP2, band interpolation and Boltzmann transport, 3 runs (7 atoms, 15 bands): from 6 s (93 irreducible k-points) to 9 s (272 irreducible k-points) on 4 vCPUs (AMD EPYC), summing to 23 s.", "Together these used 94 vCPU-minutes."]}}